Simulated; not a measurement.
{"series": "recombinative desorption, as the site's atoms change (reaction: F* + H* → HF(g); crystal: Si; face: (001)-2×1; cover of the other sites: none; site: facing atoms of two dimer rows)", "what_changes": "the site's atoms", "about": "These values are gathered from the members' own records, and the series may have further members that aren't given here. A pair of members is compared in the methods that have both. The methods disagree on it if two put it in opposite orders, each by more than any stated margin, and it's otherwise too close to tell if one is within that margin. Signs are counted likewise. A percentage is null where the mean size is within the margin. Agreement between methods doesn't show that they're right.", "quantities": [{"quantity": "the barrier from the lowest earlier minimum on the surface to the saddle, in eV", "methods_and_checks": ["Plane-wave PAW DFT on slabs in the DFT code, with no zero-point terms. A learned potential proposed the structures, r²SCAN+rVV10 converged them, and any other method is a single point on those. This sort of step missed our check against measurements. Against 6 measured barriers to the desorption of H₂ from Si, Ge and diamond, and of HCl and HBr from Ge, with zero-point terms added and the lowest of our mechanisms for each, r²SCAN+rVV10 was off by 0.33 eV on average (15% of their mean size), and too high in 4. On the same structures the error was 0.34 eV (15%) in HSE06-D3(BJ), 0.43 eV (19%) in rev-vdW-DF2, 0.49 eV (21%) in RPBE. Of 8 differences over 0.3 eV between those cases, r²SCAN+rVV10 had the right sign in 8, and was off by 0.63 eV (39%) on average. Most of the references rest on desorption peaks with an assumed prefactor, and are uncertain by about 15%. The largest misses, on diamond, are each for one mechanism. RPBE has no dispersion term, so can put a state that dispersion binds, as it does a large adsorbed molecule, far too high. The methods' agreement is therefore also counted without it."], "members": [{"member": "at facing atoms of two dimer rows (Ge–F and Ge–H)", "note": "Its own record lists a doubt.", "r²SCAN+rVV10": 1.89, "HSE06-D3(BJ)": 1.91, "rev-vdW-DF2": 1.36, "RPBE": 1.49}, {"member": "at facing atoms of two dimer rows (Si–F and Ge–H)", "note": "Its own record lists a doubt. In one of its states a bare dimer is flat, and the methods disagree on what that costs.", "r²SCAN+rVV10": 2.99, "HSE06-D3(BJ)": 3.0, "rev-vdW-DF2": 2.62, "RPBE": 2.71}, {"member": "at facing atoms of two dimer rows (Si–F and Si–H)", "note": "Its own record lists a doubt.", "r²SCAN+rVV10": 3.07, "HSE06-D3(BJ)": 2.98, "rev-vdW-DF2": 2.52, "RPBE": 2.61}], "agreement": {"margin": 0.03, "all methods but RPBE": {"on_each_member's_sign": {"agree": 3, "disagree": 0}, "on_each_pair's_order": {"agree": 2, "disagree": 1}}, "all methods": {"on_each_member's_sign": {"agree": 3, "disagree": 0}, "on_each_pair's_order": {"agree": 2, "disagree": 1}}, "HSE06-D3(BJ) against r²SCAN+rVV10": {"on_each_member's_sign": {"agree": 3, "disagree": 0}, "on_each_pair's_order": {"agree": 2, "disagree": 0, "too_close_to_tell": 1}, "mean_difference": -0.02, "mean_absolute_difference_as_percent_of_the_mean_size": 1.5, "mean_absolute_difference_in_changes_between_members_as_percent_of_their_mean_size": 9.3}, "rev-vdW-DF2 against r²SCAN+rVV10": {"on_each_member's_sign": {"agree": 3, "disagree": 0}, "on_each_pair's_order": {"agree": 2, "disagree": 1}, "mean_difference": -0.483, "mean_absolute_difference_as_percent_of_the_mean_size": 18.2, "mean_absolute_difference_in_changes_between_members_as_percent_of_their_mean_size": 15.3}, "RPBE against r²SCAN+rVV10": {"on_each_member's_sign": {"agree": 3, "disagree": 0}, "on_each_pair's_order": {"agree": 2, "disagree": 1}, "mean_difference": -0.38, "mean_absolute_difference_as_percent_of_the_mean_size": 14.3, "mean_absolute_difference_in_changes_between_members_as_percent_of_their_mean_size": 15.3}}}, {"quantity": "the largest rise on the whole way from the reactants to the products, any desorption included, in eV", "methods_and_checks": ["Plane-wave PAW DFT on slabs in the DFT code, with no zero-point terms. A learned potential proposed the structures, r²SCAN+rVV10 converged them, and any other method is a single point on those. This sort of step missed our check against measurements. Against 6 measured barriers to the desorption of H₂ from Si, Ge and diamond, and of HCl and HBr from Ge, with zero-point terms added and the lowest of our mechanisms for each, r²SCAN+rVV10 was off by 0.33 eV on average (15% of their mean size), and too high in 4. On the same structures the error was 0.34 eV (15%) in HSE06-D3(BJ), 0.43 eV (19%) in rev-vdW-DF2, 0.49 eV (21%) in RPBE. Of 8 differences over 0.3 eV between those cases, r²SCAN+rVV10 had the right sign in 8, and was off by 0.63 eV (39%) on average. Most of the references rest on desorption peaks with an assumed prefactor, and are uncertain by about 15%. The largest misses, on diamond, are each for one mechanism. RPBE has no dispersion term, so can put a state that dispersion binds, as it does a large adsorbed molecule, far too high. The methods' agreement is therefore also counted without it."], "members": [{"member": "at facing atoms of two dimer rows (Ge–F and Ge–H)", "note": "Its own record lists a doubt.", "r²SCAN+rVV10": 1.89, "HSE06-D3(BJ)": 1.91, "rev-vdW-DF2": 1.36, "RPBE": 1.49}, {"member": "at facing atoms of two dimer rows (Si–F and Ge–H)", "note": "Its own record lists a doubt. In one of its states a bare dimer is flat, and the methods disagree on what that costs.", "r²SCAN+rVV10": 2.99, "HSE06-D3(BJ)": 3.0, "rev-vdW-DF2": 2.62, "RPBE": 2.71}, {"member": "at facing atoms of two dimer rows (Si–F and Si–H)", "note": "Its own record lists a doubt.", "r²SCAN+rVV10": 3.07, "HSE06-D3(BJ)": 2.98, "rev-vdW-DF2": 2.52, "RPBE": 2.61}], "agreement": {"margin": 0.03, "all methods but RPBE": {"on_each_member's_sign": {"agree": 3, "disagree": 0}, "on_each_pair's_order": {"agree": 2, "disagree": 1}}, "all methods": {"on_each_member's_sign": {"agree": 3, "disagree": 0}, "on_each_pair's_order": {"agree": 2, "disagree": 1}}, "HSE06-D3(BJ) against r²SCAN+rVV10": {"on_each_member's_sign": {"agree": 3, "disagree": 0}, "on_each_pair's_order": {"agree": 2, "disagree": 0, "too_close_to_tell": 1}, "mean_difference": -0.02, "mean_absolute_difference_as_percent_of_the_mean_size": 1.5, "mean_absolute_difference_in_changes_between_members_as_percent_of_their_mean_size": 9.3}, "rev-vdW-DF2 against r²SCAN+rVV10": {"on_each_member's_sign": {"agree": 3, "disagree": 0}, "on_each_pair's_order": {"agree": 2, "disagree": 1}, "mean_difference": -0.483, "mean_absolute_difference_as_percent_of_the_mean_size": 18.2, "mean_absolute_difference_in_changes_between_members_as_percent_of_their_mean_size": 15.3}, "RPBE against r²SCAN+rVV10": {"on_each_member's_sign": {"agree": 3, "disagree": 0}, "on_each_pair's_order": {"agree": 2, "disagree": 1}, "mean_difference": -0.38, "mean_absolute_difference_as_percent_of_the_mean_size": 14.3, "mean_absolute_difference_in_changes_between_members_as_percent_of_their_mean_size": 15.3}}}, {"quantity": "the reaction energy, in eV", "methods_and_checks": ["Plane-wave PAW DFT on slabs in the DFT code, with no zero-point terms. A learned potential proposed the structures, r²SCAN+rVV10 converged them, and any other method is a single point on those. This sort of step missed our check against measurements. Against 6 measured barriers to the desorption of H₂ from Si, Ge and diamond, and of HCl and HBr from Ge, with zero-point terms added and the lowest of our mechanisms for each, r²SCAN+rVV10 was off by 0.33 eV on average (15% of their mean size), and too high in 4. On the same structures the error was 0.34 eV (15%) in HSE06-D3(BJ), 0.43 eV (19%) in rev-vdW-DF2, 0.49 eV (21%) in RPBE. Of 8 differences over 0.3 eV between those cases, r²SCAN+rVV10 had the right sign in 8, and was off by 0.63 eV (39%) on average. Most of the references rest on desorption peaks with an assumed prefactor, and are uncertain by about 15%. The largest misses, on diamond, are each for one mechanism. RPBE has no dispersion term, so can put a state that dispersion binds, as it does a large adsorbed molecule, far too high. The methods' agreement is therefore also counted without it."], "members": [{"member": "at facing atoms of two dimer rows (Ge–F and Ge–H)", "note": "Its own record lists a doubt.", "r²SCAN+rVV10": 1.49, "HSE06-D3(BJ)": 1.23, "rev-vdW-DF2": 0.95, "RPBE": 0.72}, {"member": "at facing atoms of two dimer rows (Si–F and Ge–H)", "note": "Its own record lists a doubt. In one of its states a bare dimer is flat, and the methods disagree on what that costs.", "r²SCAN+rVV10": 2.52, "HSE06-D3(BJ)": 2.23, "rev-vdW-DF2": 1.95, "RPBE": 1.67}, {"member": "at facing atoms of two dimer rows (Si–F and Si–H)", "note": "Its own record lists a doubt.", "r²SCAN+rVV10": 2.93, "HSE06-D3(BJ)": 2.63, "rev-vdW-DF2": 2.42, "RPBE": 2.14}], "agreement": {"margin": 0.03, "all methods but RPBE": {"on_each_member's_sign": {"agree": 3, "disagree": 0}, "on_each_pair's_order": {"agree": 3, "disagree": 0}}, "all methods": {"on_each_member's_sign": {"agree": 3, "disagree": 0}, "on_each_pair's_order": {"agree": 3, "disagree": 0}}, "HSE06-D3(BJ) against r²SCAN+rVV10": {"on_each_member's_sign": {"agree": 3, "disagree": 0}, "on_each_pair's_order": {"agree": 3, "disagree": 0}, "mean_difference": -0.283, "mean_absolute_difference_as_percent_of_the_mean_size": 12.2, "mean_absolute_difference_in_changes_between_members_as_percent_of_their_mean_size": 2.8}, "rev-vdW-DF2 against r²SCAN+rVV10": {"on_each_member's_sign": {"agree": 3, "disagree": 0}, "on_each_pair's_order": {"agree": 3, "disagree": 0}, "mean_difference": -0.54, "mean_absolute_difference_as_percent_of_the_mean_size": 23.3, "mean_absolute_difference_in_changes_between_members_as_percent_of_their_mean_size": 4.2}, "RPBE against r²SCAN+rVV10": {"on_each_member's_sign": {"agree": 3, "disagree": 0}, "on_each_pair's_order": {"agree": 3, "disagree": 0}, "mean_difference": -0.803, "mean_absolute_difference_as_percent_of_the_mean_size": 34.7, "mean_absolute_difference_in_changes_between_members_as_percent_of_their_mean_size": 5.6}}}]}